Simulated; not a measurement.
{"formula": "NiTi2O2(PO4)2", "space_group": "P2_1/c", "property": "lattice thermal conductivity", "of": {"temperature_K": 600}, "method": {"name": "the phonons' Boltzmann equation with three-phonon, four-phonon and isotope scattering but none by spins, and wave-like tunnelling between branches, on forces from r²SCAN+U", "program": "The DFT code, phono3py 4.13 and FourPhonon 1.3, with our own scripts for the force constants", "known_error": "In our test of r²SCAN near 300 K on 44 crystals that are bonded in three dimensions, it lay typically 13% above single crystals' measured values and 50% above polycrystals', and one in ten was off by a factor of 2. None of those was a metal or a magnet, or held hydrogen."}, "notes": ["The crystal is taken as perfectly ordered, and any mixing of its elements on one kind of site, as in a solid solution, would usually lower the conductivity, and greatly if their masses differ widely.", "The conductivity is a mean over directions, for the perfect lattice as it is at 0 K, whether or not that survives to this temperature.", "The force constants were fitted to the forces in 70 randomly displaced supercells, with Born charges found by perturbation theory with PBEsol+U, on the crystal as relaxed in that, with a U of 6.2 eV on Ni.", "The forces are those of the ferromagnetic state that was calculated, at 0 K. Heat that the spins carry is left out, and so is their scattering of phonons. That scattering would lower the lattice's part, above all where the spins are disordered. In our test at 300 K, MnF₂, MnO and MnTe, and NiO and Fe₂O₃ with a U, came out at 0.7 to 1.4 times their measured conductivities, but Cr₂O₃ at 3.4 times.", "The strongest bonds set the cubic forces' share, which says little of a loosely held atom.", "The carriers' medians are weighted by the heat that each mode carries, and that of the free path needn't be the product of the other two. These medians follow whichever modes still carry the heat, so more scattering can raise them.", "Branches are counted from the lowest at each wavevector.", "The phonons' mesh has 175 wavevectors, and a listed mode's share of the heat is that of all its equivalent wavevectors together. The modes nearest Γ also stand for the longer waves that the mesh misses, so their shares, and those of the lowest frequencies, depend on the mesh. The four-phonon rates are sampled at random, so the lifetime and share of a mode that is scattered mostly that way can be far off.", "Tunnelling between branches is in the conductivity, and is left out of the shares of the heat and of the medians.", "The grains' walls are taken to scatter every phonon. The values by axis within one grain have the bulk crystal's tunnelling.", "An element's sites are numbered in the order in which the structure lists them.", "The heat capacity and the diffusivity too are the vibrations' alone.", "Wavevectors q are in the reciprocal axes of the conventional cell.", "The remaining notes are on the crystal's structure and ground state.", "In our tests on oxides of divalent Mn or Ni, the gap in r²SCAN with a U was mostly too narrow, by up to 1.8 eV.", "r²SCAN+U can choose the wrong magnetic order, or give one to a crystal that really has none."], "caution": "The crystal's structure or ground state is in some doubt; see the notes after the results.", "values": {"conductivity_W_per_m_K": 3.3, "conductivity_by_axis_W_per_m_K": {"a": 3.3, "b": 3.1, "c": 3.0}, "principal_conductivities_W_per_m_K": [3.0, 3.1, 3.7], "isotopically_pure_conductivity_W_per_m_K": 3.3, "conductivity_in_100_nm_grains_W_per_m_K": 2.8, "conductivity_by_axis_within_one_100_nm_grain_W_per_m_K": {"a": 2.9, "b": 2.6, "c": 2.6}, "frequency_below_which_heat_is_carried_in_100_nm_grains_cm-1": {"50%": 86, "90%": 400}, "percent_of_heat_by_the_lowest_three_branches_in_100_nm_grains": 61, "lattice_thermal_diffusivity_mm2_per_s": 1.0, "isochoric_heat_capacity_MJ_per_m3_K": 3.14, "heat_carriers": {"median_free_path_nm": 14, "median_speed_km_per_s": 3.7, "median_lifetime_ps": 3.6, "percent_of_heat_capacity_that_carries_half_the_heat": 0.6}, "frequency_below_which_heat_is_carried_cm-1": {"50%": 76, "90%": 331}, "percent_of_heat_by_frequency_cm-1": {"0 to 100": 66, "100 to 200": 18, "200 to 300": 6, "300 to 400": 3, "400 to 500": 1, "500 to 600": 0, "600 to 700": 1, "700 to 800": 3, "over 800": 3}, "percent_of_heat_by_branch": {"1": 24, "2": 31, "3": 15, "4": 2, "5": 2, "6": 1, "7 to 90": 26}, "modes_that_carry_the_most_heat": [{"branch": 2, "at": "q = (0, 1/5, 0)", "equivalent_wavevectors": 2, "frequency_cm-1": 42, "speed_km_per_s": 4.4, "lifetime_ps": 23, "percent_of_heat": 5.0}, {"branch": 2, "at": "q = (0, 0, 1/7)", "equivalent_wavevectors": 2, "frequency_cm-1": 36, "speed_km_per_s": 4.7, "lifetime_ps": 22, "percent_of_heat": 4.1}, {"branch": 1, "at": "q = (1/5, 0, 0)", "equivalent_wavevectors": 2, "frequency_cm-1": 42, "speed_km_per_s": 3.7, "lifetime_ps": 23, "percent_of_heat": 3.4}, {"branch": 2, "at": "q = (1/5, 0, 0)", "equivalent_wavevectors": 2, "frequency_cm-1": 48, "speed_km_per_s": 4.3, "lifetime_ps": 16, "percent_of_heat": 2.9}, {"branch": 3, "at": "q = (1/5, 0, −1/7)", "equivalent_wavevectors": 2, "frequency_cm-1": 71, "speed_km_per_s": 7.1, "lifetime_ps": 4.8, "percent_of_heat": 2.7}, {"branch": 3, "at": "q = (0, 0, 1/7)", "equivalent_wavevectors": 2, "frequency_cm-1": 52, "speed_km_per_s": 7.0, "lifetime_ps": 6.5, "percent_of_heat": 2.7}, {"branch": 3, "at": "q = (0, 1/5, 0)", "equivalent_wavevectors": 2, "frequency_cm-1": 58, "speed_km_per_s": 6.0, "lifetime_ps": 5.6, "percent_of_heat": 2.3}, {"branch": 2, "at": "q = (1/5, 0, −1/7)", "equivalent_wavevectors": 2, "frequency_cm-1": 42, "speed_km_per_s": 4.4, "lifetime_ps": 10, "percent_of_heat": 2.2}], "heat_capacity_weighted_anharmonic_linewidth_percent_of_frequency": 3.4, "cubic_forces_at_classical_thermal_displacements_percent_of_harmonic": 19, "four_phonon_percent_of_heat_carrying_phonons_scattering": 16, "tunnelling_percent_of_conductivity": 26}, "structure": {"cell": {"a": 7.354, "b": 7.355, "c": 7.299, "beta": 119.21}, "sites": [["Ni", "2a", 0, 0, 0], ["Ti", "4e", 0.2641, 0.2229, 0.79], ["P", "4e", 0.246, 0.6252, 0.9947], ["O", "4e", 0.0589, 0.7456, 0.408], ["O", "4e", 0.2196, 0.0014, 0.3147], ["O", "4e", 0.2285, 0.1605, 0.0015], ["O", "4e", 0.2565, 0.511, 0.1751], ["O", "4e", 0.4433, 0.739, 0.0737]], "relaxed_in": "r²SCAN+U (U = 2.4 eV on Ni and 1.4 eV on Ti)", "starting_structure": "a calculated one from the Materials Project"}, "ground_state": {"method": "r²SCAN+U", "program": "dft", "energy_above_hull_meV_per_atom": 0, "magnetic_order": "ferromagnetic", "kind_of_order_is_decided_in_this_method": false}, "notes_on_the_results": {"notes": ["The direction of the lowest principal value lies 17° from c.", "The conductivity would be 17% higher without four-phonon scattering, and unchanged in the relaxation-time approximation.", "Our own correction for the longest sound waves, which phono3py's mesh samples poorly, gives 13% of the conductivity.", "Tunnelling isn't calculated again for the mean values without four-phonon scattering, with one isotope of each element and in grains, but is held at 0.86 W/(m K).", "By the fitted force constants, the lowest optical mode at Γ is 109 cm⁻¹, with 91% of its kinetic energy on O (40% on O4 and 21% on O1); and the lowest mode of the waves that double the cell, at q = (1/2, 0, 0), is 80 cm⁻¹, moving the atoms mostly along c, with 40% of its kinetic energy on O (12% on O2 and 11% on O4), 24% on Ti, 22% on Ni and 14% on P.", "A separate calculation of its harmonic spectrum, by frozen waves, found no imaginary mode at its own wavevectors.", "The remaining notes are on the crystal's structure and ground state.", "The magnetic order is undecided, since the lowest states are too close to rank with confidence."]}, "run_times": {"this_property": ["Drawing of randomly displaced supercells: 4 s on 4 vCPUs (Intel Xeon).", "r²SCAN+U single point, 74 runs (spin-polarised): from 21 s (90 atoms, 4 k-points) to 2.8 min (150 atoms, 2×2×2 k-mesh) on 16 vCPUs, summing to 69 min.", "PBEsol+U single point (30 atoms, 36 k-points, spin-polarised): 40 s on 4 vCPUs (AMD EPYC).", "PBEsol+U single point (30 atoms, 5×5×5 k-mesh, spin-polarised): 22 s on 16 vCPUs (AMD EPYC).", "PBEsol+U relaxation (30 atoms, 36 k-points, spin-polarised, 7 steps): 19 s on 16 vCPUs (AMD EPYC).", "PBEsol+U single point with band energies, 3 runs (30 atoms, 5×5×5 k-mesh, spin-polarised): from 23 s (bands at 8 k-points) to 46 s (bands at 76 k-points) on 16 vCPUs (AMD EPYC), summing to 95 s.", "PBEsol+U DFPT permittivity and Born charges with their ground state (30 atoms, 36 k-points, 4×4×4 k-mesh for the field's response in a reduced basis, spin-polarised): 4.7 min on 16 vCPUs (AMD EPYC).", "phono3py and FourPhonon, phonon Boltzmann transport with three-phonon scattering and randomly sampled four-phonon processes, after a fit of force constants to given forces (30 atoms, 175 three-phonon q-points): 11 min on 16 vCPUs (AMD EPYC).", "Together these used 23 vCPU-hours."]}}